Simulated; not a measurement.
{"formula": "Tl2Hg3F8", "space_group": "C2/m", "property": "spin–orbit splittings at the band edges", "method": {"name": "r²SCAN with spin–orbit coupling", "program": "dft", "known_error": "In our tests on 11 semiconductors with no atom heavier than tellurium, r²SCAN's split-off energies were typically 5% under the measured ones (in Carrier and Wei, arXiv:cond-mat/0403409), while its gaps are usually too narrow, and its spin splittings have had only one test against measurement (Sakano et al., arXiv:1205.3005)."}, "notes": ["The bands, and so the gap, were made self-consistent with spin–orbit coupling, with no atom moved.", "The crystal has an inversion, which with time reversal keeps every level twofold, so no band's spins are split.", "Coordinates of k are in the reciprocal axes of the conventional cell.", "The remaining notes are on the crystal's structure and ground state.", "Without spin–orbit coupling, the gap in r²SCAN of a halide of Tl or Pb is typically about 10% too narrow."], "structure": {"cell": {"a": 12.687, "b": 7.228, "c": 6.109, "beta": 111.59}, "sites": [["Tl", "4i", 0.2853, 0, 0.8404], ["Hg", "2a", 0, 0, 0], ["Hg", "4h", 0, 0.257, 0.5], ["F", "4i", 0.0965, 0, 0.4192], ["F", "4i", 0.3959, 0, 0.5488], ["F", "8j", 0.1049, 0.2132, 0.894]], "relaxed_in": "r²SCAN", "starting_structure": "a calculated one from the Alexandria database"}, "values": {"r²SCAN_gap_without_the_coupling_eV": 2.13, "r²SCAN_gap_with_the_coupling_eV": 2.08, "valence_top_at": "near k = (0.17, 0.33, 0.25)", "conduction_bottom_at": "zone-boundary point k = (1, 0, 0)", "valence_spin_splitting_meV": 0, "valence_spin_splitting_coefficient_α_eV_Å": 0, "conduction_spin_splitting_meV": 0, "conduction_spin_splitting_coefficient_α_eV_Å": 0}, "ground_state": {"method": "r²SCAN", "program": "dft", "energy_above_hull_meV_per_atom": 55, "magnetic_order": "none"}, "notes_on_the_results": {"notes": ["Without the coupling, neither edge is a threefold level that lies clear of the other bands, so no split-off energy is given."]}, "run_times": {"this_property": ["r²SCAN+SOC single point with band energies (13 atoms, 48 k-points, with a search for the band edges over many further k-points): 16 s on 16 vCPUs (Intel Xeon)."]}}